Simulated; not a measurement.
{"formula": "In4S3", "space_group": "Pnnm", "property": "refractive index and optical absorption", "method": {"name": "r²SCAN+rVV10 by independent particles, moved to HSE06's gap, without excitons, local fields, phonons or spin–orbit coupling", "program": "dft", "known_error": "In our tests on 54 crystals with direct gaps over 1.2 eV, it missed the refractive index measured below the gap by 3% on average, while Abbe numbers were about a quarter too high, and absorption near the edge was often only half the measured."}, "notes": ["The onsets share the error of HSE06's gap. In our tests on 150 semiconductors to which it gave 1 to 4 eV, HSE06 missed the measured gap by 0.3 eV on average, and was up to about 1 eV too narrow in ionic ones.", "Coordinates of k are in the reciprocal axes of the conventional cell."], "caution": "Some of these results are doubtful; see the notes after them.", "structure": {"cell": {"a": 12.132, "b": 14.986, "c": 3.9}, "sites": [["In", "4g", 0.0274, 0.1889, 0], ["In", "4g", 0.106, 0.4242, 0], ["In", "4g", 0.1412, 0.0288, 0], ["In", "4g", 0.1618, 0.7062, 0], ["S", "4g", 0.3394, 0.095, 0], ["S", "4g", 0.3368, 0.4242, 0], ["S", "4g", 0.3573, 0.766, 0]], "relaxed_in": "r²SCAN+rVV10", "starting_structure": "a guess, made by putting other elements into another crystal's structure, and relaxing or resizing it with learned potentials"}, "values": {"refractive_index_at_long_wavelengths": 3.18, "electronic_permittivity": 10.1, "refractive_index_at_589_nm": 3.83, "refractive_index_at_589_nm_by_polarisation": {"along a": 3.95, "along b": 4.11, "along c": 3.45}, "birefringence_at_long_wavelengths": 0.474, "birefringence_at_589_nm": 0.667, "abbe_number": null, "onset_of_direct_absorption_at_1_per_μm_eV": 1.07, "onset_above_band_gap_eV": 0.04, "onset_of_direct_absorption_at_10_per_μm_eV": 1.98, "direct_absorption_at_589_nm_per_μm": 13, "efficiency_of_an_ideal_solar_cell_0.5_μm_thick_by_direct_absorption_percent": 28.1}, "ground_state": {"method": "r²SCAN+rVV10", "program": "dft", "energy_above_hull_meV_per_atom": 21, "magnetic_order": "none"}, "notes_on_the_results": {"notes": ["Every transition is moved up by 0.27 eV, which makes the least direct gap 1.05 eV, as in HSE06. That is also its band gap, to within 0.02 eV.", "The transition across r²SCAN+rVV10's least direct gap, at a point near k = (0, 0.04, 0), is allowed: its Kane energy 2|p|²/m is 2.00 eV, as a mean over polarisations (0.00 along a, 6.0 along b and 0.00 along c).", "Some polarisation reaches 1 per μm at 1.05 eV, and at 1.75 eV all of them do, a spread of 0.71 eV. By axis, it is first reached at 1.60 eV along a, 1.05 eV along b and 1.75 eV along c.", "Up to 8 eV, the mean ε₂, smoothed, has peaks of 12 at 3.1 eV and 12 at 4.5 eV.", "Light of 589 nm lies above the direct gap, so the index there is the real part of a complex one, which we haven't tested and which can change fast with the wavelength. The mean index rises by 0.1057 from 656 to 486 nm, for an Abbe number of 26.8, which doesn't count, since the crystal absorbs at or near those wavelengths.", "Sunlight (AM1.5G) offers 46.8 mA/cm² above the band gap of 1.03 eV, of which a film 500 nm thick on a mirror, with no reflection at its front, absorbs 41.6. With only the radiative loss of a perfect absorber with that gap, a film's efficiency would be 28.1%.", "The remaining notes are on the crystal's structure and ground state.", "At its size, the gap in r²SCAN+rVV10 is typically 20 to 40% too narrow, by our tests, and can be under half the real one."]}, "run_times": {"this_property": ["HSE06 single point with band energies (28 atoms, 12 k-points, bands at 8 k-points): 55 s on 32 vCPUs (AMD EPYC).", "r²SCAN+rVV10 single point with independent-particle optics, 2 runs (28 atoms, 60 k-points): 36 s (1 k-point for the optics, 42 empty bands) and 15 min (129 empty bands) on 16 vCPUs (AMD EPYC).", "Together these used 4.7 vCPU-hours."]}}